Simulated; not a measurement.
{"formula": "CsBiGeI6", "space_group": "P312", "property": "refractive index and optical absorption", "method": {"name": "r²SCAN with spin–orbit coupling, by independent particles, with the shift that would give HSE06's gap without the coupling, and without excitons, local fields or phonons", "program": "dft", "known_error": "In our tests it missed 15 measured gaps of compounds of Tl, Pb or Bi by 0.4 eV on average, mostly too low, and eight refractive indices were 4% too high."}, "notes": ["Each transition is smeared by 0.1 eV, which limits how well an onset is placed.", "The remaining notes are on the crystal's structure and ground state.", "Without spin–orbit coupling, the gap in r²SCAN+rVV10 of a compound of Pb, Bi or Po can be far wider than the real one, as it is in PbTe and Bi₂Te₃.", "With spin–orbit coupling a gap in r²SCAN+rVV10 is usually too narrow, so it needn't be nearer the real one than the gap without."], "structure": {"cell": {"a": 7.752, "c": 8.465}, "sites": [["Cs", "1a", 0, 0, 0], ["Bi", "1d", "1/3", "2/3", 0.5], ["Ge", "1f", "2/3", "1/3", 0.5], ["I", "6l", 0.372, 0.0083, 0.7111]], "relaxed_in": "r²SCAN+rVV10", "starting_structure": "a calculated one from the Alexandria database"}, "values": {"refractive_index_at_long_wavelengths": 2.33, "electronic_permittivity": 5.42, "refractive_index_at_589_nm": 2.75, "refractive_index_at_589_nm_by_polarisation": {"across c": 2.84, "along c": 2.54}, "birefringence_at_long_wavelengths": 0.089, "birefringence_at_589_nm": 0.297, "abbe_number": null, "onset_of_direct_absorption_at_1_per_μm_eV": 2.21, "onset_above_band_gap_eV": 0.04, "onset_of_direct_absorption_at_10_per_μm_eV": 2.57, "direct_absorption_at_589_nm_per_μm": 0, "efficiency_of_an_ideal_solar_cell_0.5_μm_thick_by_direct_absorption_percent": 17.7}, "ground_state": {"method": "r²SCAN+rVV10", "program": "dft", "energy_above_hull_meV_per_atom": 63, "magnetic_order": "none"}, "notes_on_the_results": {"notes": ["Every transition is moved up by 0.38 eV, which without the coupling would make the least direct gap 3.16 eV, as in HSE06. The coupling narrows r²SCAN's least direct gap by 0.95 eV, to 1.83 eV, which the shift makes 2.21 eV. It narrows r²SCAN's band gap by 0.96 eV, and the same change turns the 3.13 eV in HSE06 into 2.17 eV.", "Some polarisation reaches 1 per μm at 2.21 eV, and at 2.55 eV all of them do, a spread of 0.34 eV. By axis, it is first reached at 2.21 eV across c and 2.55 eV along c.", "Up to 9 eV, the mean ε₂, smoothed by 0.1 eV, has peaks of 5.6 at 2.8 eV and 8.3 at 4.2 eV.", "The mean index rises by 0.4772 from 656 to 486 nm, for an Abbe number of 3.7, which doesn't count, since the crystal absorbs at or near those wavelengths.", "Sunlight (AM1.5G) offers 11.2 mA/cm² above the band gap of 2.17 eV, of which a film 500 nm thick on a mirror, with no reflection at its front, absorbs 10.3. With only the radiative loss of a perfect absorber with that gap, a film's efficiency would be 17.7%.", "Without the coupling, by the same functional and shift, absorption would reach 1 per μm at 3.16 eV, which is 0.03 eV above its band gap of 3.13 eV; the index at 589 nm would be 2.45; the Abbe number would be 7.9; a film's efficiency would be 3.0%."]}, "run_times": {"this_property": ["r²SCAN single point, 2 runs (9 atoms): 20 s (3×3×3 k-mesh) and 32 s (5×5×5 k-mesh) on 4 vCPUs (Intel Xeon).", "r²SCAN single point with band energies, 2 runs (9 atoms, 3×3×3 k-mesh): 48 s (bands at 33 k-points) and 55 s (bands at 40 k-points) on 4 vCPUs (Intel Xeon).", "HSE06 single point with band energies (9 atoms, 3×3×3 k-mesh, bands at 5 k-points): 68 s on 16 vCPUs (Intel Xeon).", "r²SCAN+SOC single point with band energies (9 atoms, 3×3×3 k-mesh, with a search for the band edges over many further k-points): 16 s on 16 vCPUs (Intel Xeon).", "r²SCAN+SOC single point with independent-particle optics (9 atoms, 4×4×4 k-mesh, 12×12×12 k-mesh for the optics, 284 bands): 12 min on 16 vCPUs (Intel Xeon).", "r²SCAN single point with independent-particle optics (9 atoms, 4×4×4 k-mesh, 12×12×12 k-mesh for the optics, 142 bands): 2.0 min on 16 vCPUs (Intel Xeon).", "r²SCAN single point with independent-particle optics (9 atoms, 4×4×4 k-mesh, 142 bands, k·p interpolation between the k-points): 2.2 min on 4 vCPUs (Intel Xeon).", "Together these used 4.3 vCPU-hours."]}}